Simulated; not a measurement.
{"formula": "AgZnRuF6", "space_group": "P-31c", "property": "band gap and magnetic moments under pressure", "method": {"name": "r²SCAN, from cells of slightly less and more volume with the shape and atoms relaxed, at 0 K", "program": "dft", "known_error": "In our tests of r²SCAN on nine mostly stiff crystals without moments, the gap's dE/d ln V was on average 1.0 eV from the measured one and its dE/dP 7 meV per GPa, though a soft crystal's error per GPa can be many times that, and those tests say nothing of a magnet's slopes."}, "notes": ["The remaining notes are on the crystal's structure and ground state.", "r²SCAN can choose the wrong magnetic order, or give one to a crystal that really has none."], "caution": "Some of these results are doubtful; see the notes after them.", "structure": {"cell": {"a": 5.374, "c": 10.236}, "sites": [["Ag", "2b", 0, 0, 0], ["Zn", "2c", "1/3", "2/3", 0.25], ["Ru", "2d", "2/3", "1/3", 0.25], ["F", "12i", 0.0048, 0.3593, 0.6473]], "relaxed_in": "r²SCAN", "starting_structure": "a calculated one from the Alexandria database"}, "values": {"gap_slope_with_pressure_meV_per_GPa": -23.3, "gap_slope_with_log_volume_eV": 1.15, "least_direct_gap_slope_with_log_volume_eV": 1.15, "log_moment_slope_with_log_volume": 0.09, "hydrostatic_bulk_modulus_GPa": 49.4}, "ground_state": {"method": "r²SCAN", "program": "dft", "energy_above_hull_meV_per_atom": 54, "band_gap_eV": 0.81, "magnetic_order": "antiferromagnetic", "kind_of_order_is_decided_in_this_method": false}, "notes_on_the_results": {"notes": ["Those differ slightly, which adds to the error of any difference between the runs, and can by itself fail a check.", "With 2% less and more volume (steps of 0.02 in ln V), and the shape and atoms relaxed, in the same magnetic order, the pressure changes by +1.02 and −0.95 GPa, which is a bulk modulus of 49.4 GPa. Each 1% of volume changes a by 0.05% and c by 0.90%.", "The r²SCAN gap changes by −26 meV when squeezed and by +20 meV when stretched, so dE/d ln V is 1.15 eV and dE/dP is −23.3 meV per GPa.", "The gap stays direct, so the least direct gap has nearly the same slope.", "The integral of the spin density's size, which is 0.13 μB per atom, changes by −0.18% when squeezed and by +0.17% when stretched, so d ln m/d ln V is 0.09.", "A small strain leads to a lower energy, so the structure may be unstable, and these results are for it with its symmetry kept.", "The remaining notes are on the crystal's structure and ground state.", "The magnetic order is undecided, since the states that were compared may fill their orbitals differently.", "Without a U, the gap in r²SCAN of a compound with moments on an open d shell can be several times too narrow.", "The ground state leaves out spin–orbit coupling, which is strong on Ru, and can change or remove the moments, and with them the order and any gap."]}, "run_times": {"this_property": ["r²SCAN relaxation in a fixed cell, 9 runs (18 atoms, 168 k-points, spin-polarised): from 48 s (2 steps) to 6.6 min (5 steps) on 16 vCPUs, summing to 26 min.", "r²SCAN single point with band energies, 3 runs (18 atoms, 168 k-points, bands at 65 k-points, spin-polarised): 55 s to 2.5 min each on 16 vCPUs, summing to 5.0 min.", "r²SCAN single point with band energies (18 atoms, 168 k-points, bands at 65 k-points, spin-polarised): 5.2 min on 16 vCPUs (AMD EPYC).", "Together these used 9.8 vCPU-hours."]}}